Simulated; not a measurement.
{"formula": "CaLaAl3O7", "space_group": "P2_1", "property": "band gap", "method": {"name": "HSE06, without phonons or spin–orbit coupling, but for the values that name the coupling", "program": "dft"}, "notes": ["Coordinates of k are in the reciprocal axes of the conventional cell."], "caution": "The crystal's structure or ground state is in some doubt; see the notes after the results.", "structure": {"cell": {"a": 5.158, "b": 7.807, "c": 7.796, "beta": 90.33}, "sites": [["Ca", "2a", 0.0209, 0, 0.4196], ["La", "2a", 0.0043, 0.6762, 0.0959], ["Al", "2a", 0.4636, 0.194, 0.5991], ["Al", "2a", 0.4579, 0.4813, 0.8853], ["Al", "2a", 0.5007, 0.8364, 0.757], ["O", "2a", 0.2064, 0.9734, 0.1057], ["O", "2a", 0.2004, 0.6922, 0.3877], ["O", "2a", 0.3109, 1.0043, 0.6728], ["O", "2a", 0.298, 0.4148, 0.0762], ["O", "2a", 0.3174, 0.233, 0.4002], ["O", "2a", 0.3061, 0.6799, 0.8534], ["O", "2a", 0.3183, 0.3487, 0.7311]], "relaxed_in": "r²SCAN", "starting_structure": "a calculated one from the Materials Project"}, "values": {"band_gap_eV": 6.0, "gap_type": "indirect", "valence_top_at": "zone-boundary point k = (0.5, 0, −0.5)", "conduction_bottom_at": "Γ", "least_direct_gap_eV": 6.17, "least_direct_gap_at": "Γ", "band_gap_with_spin_orbit_eV": 6.0}, "ground_state": {"method": "r²SCAN", "program": "dft", "energy_above_hull_meV_per_atom": 10, "band_gap_eV": 5.01, "magnetic_order": "none"}, "notes_on_the_results": {"notes": ["Spin–orbit coupling doesn't change the gap in r²SCAN on this structure, and so is taken not to change HSE06's.", "The remaining notes are on the crystal's structure and ground state.", "Learned potentials relaxed some other structures of this formula and put them higher, and DFT didn't calculate them, so one may still be lower."], "on_the_method": {"known_error": "In our tests on crystals other than halides to which it gave 4 to 6 eV, HSE06 missed 14 measured band gaps by 0.4 eV on average, nearly always too narrow, and 28 edges of absorption by as much, either way."}}, "run_times": {"this_property": ["HSE06 single point with band energies (24 atoms, 16 k-points, bands at 4 k-points): 26 s on 16 vCPUs (AMD EPYC).", "r²SCAN+SOC single point with band energies (24 atoms, 36 k-points, with a search for the band edges over many further k-points): 98 s on 16 vCPUs (AMD EPYC).", "Together these used 33 vCPU-minutes.", "Of these, the runs added for a study of the band edges with spin–orbit coupling (methods run: r²SCAN+SOC) used 26 vCPU-minutes.", "A calculation may also rest on runs that weren't added for it."]}}